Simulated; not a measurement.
{"formula": "Y2CrZnAs2O2", "space_group": "P-4m2", "property": "magnetic moments under pressure", "method": {"name": "r²SCAN, from cells of slightly less and more volume with the shape and atoms relaxed, at 0 K", "program": "dft", "known_error": "In our tests of r²SCAN on three strongly magnetic metals, the net moment's fall with pressure was within 12% of the measured one in two of them, but three times too small in YFe₂, and in 29 crystals whose d ln m/d ln V was 1 or more, another meta-GGA found no magnetic order in half, and typically differed by a factor of two in the rest."}, "notes": ["The remaining notes are on the crystal's structure and ground state.", "r²SCAN can give a metal moments that are too large, or that the real one lacks, and can choose the wrong order."], "caution": "The crystal's structure or ground state is in some doubt; see the notes after the results.", "values": {"log_moment_slope_with_log_volume": 0.14, "hydrostatic_bulk_modulus_GPa": 82.4}, "structure": {"cell": {"a": 3.936, "c": 8.897}, "sites": [["Y", "2g", 0, 0.5, 0.3785], ["Cr", "1a", 0, 0, 0], ["Zn", "1b", 0.5, 0.5, 0], ["As", "2g", 0, 0.5, 0.8193], ["O", "1c", 0.5, 0.5, 0.5], ["O", "1d", 0, 0, 0.5]], "relaxed_in": "r²SCAN", "starting_structure": "a calculated one from the Open Quantum Materials Database"}, "ground_state": {"method": "r²SCAN", "program": "dft", "energy_above_hull_meV_per_atom": 43, "magnetic_order": "ferromagnetic", "kind_of_order_is_decided_in_this_method": false}, "notes_on_the_results": {"notes": ["With 2% less and more volume (steps of 0.02 in ln V), and the shape and atoms relaxed, in the same magnetic order, the pressure changes by +1.72 and −1.58 GPa, which is a bulk modulus of 82.4 GPa. Each 1% of volume changes a by 0.24% and c by 0.53%.", "The integral of the spin density's size, which is 0.56 μB per atom, changes by −0.27% when squeezed and by +0.29% when stretched, so d ln m/d ln V is 0.14. The net moment doesn't change.", "The remaining notes are on the crystal's structure and ground state.", "The magnetic order is undecided, since the lowest states are too close to rank with confidence."]}, "run_times": {"this_property": ["r²SCAN relaxation in a fixed cell, 7 runs (8 atoms, 648 k-points, spin-polarised): from 23 s (2 steps) to 44 s (3 steps) on 16 vCPUs (Intel Xeon), summing to 3.4 min."]}}